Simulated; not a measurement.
{"formula": "Rb2GeOSe2", "space_group": "P-1", "property": "refractive index and optical absorption", "method": {"name": "r²SCAN+rVV10 by independent particles, moved to HSE06's gap, without excitons, local fields, phonons or spin–orbit coupling", "program": "dft", "known_error": "In our tests on 54 crystals with direct gaps over 1.2 eV, it missed the refractive index measured below the gap by 3% on average, while Abbe numbers were about a quarter too high, and absorption near the edge was often only half the measured."}, "notes": ["The onsets share the error of HSE06's gap. In our tests on 150 semiconductors to which it gave 1 to 4 eV, HSE06 missed the measured gap by 0.3 eV on average, and was up to about 1 eV too narrow in ionic ones.", "The remaining notes are on the crystal's structure and ground state.", "The gap in r²SCAN+rVV10 is typically 20 to 30% too narrow, by our tests."], "caution": "The crystal's structure or ground state is in some doubt; see the notes after the results.", "values": {"refractive_index_at_long_wavelengths": 1.91, "electronic_permittivity": 3.64, "refractive_index_at_589_nm": 1.98, "refractive_index_at_589_nm_by_polarisation": {"at 34° from a": 1.83, "at 43° from c": 1.91, "at 35° from b": 2.18}, "birefringence_at_long_wavelengths": 0.293, "birefringence_at_589_nm": 0.348, "abbe_number": 17, "onset_of_direct_absorption_at_1_per_μm_eV": 3.59, "onset_above_band_gap_eV": 0.3, "onset_of_direct_absorption_at_10_per_μm_eV": 4.07, "direct_absorption_at_589_nm_per_μm": 0, "efficiency_of_an_ideal_solar_cell_0.5_μm_thick_by_direct_absorption_percent": 0.9}, "structure": {"cell": {"a": 7.145, "b": 8.757, "c": 6.96, "alpha": 85.34, "beta": 84.31, "gamma": 56.64}, "sites": [["Rb", "2i", 0.0372, 0.1279, 0.1821], ["Rb", "2i", 0.3469, 0.2884, 0.6701], ["Ge", "2i", 0.4039, 0.4593, 0.1527], ["O", "2i", 0.3418, 0.5361, 0.9003], ["Se", "2i", 0.1495, 0.6883, 0.3541], ["Se", "2i", 0.4969, 0.838, 0.81]], "relaxed_in": "r²SCAN+rVV10", "starting_structure": "a calculated one from the Open Quantum Materials Database"}, "ground_state": {"method": "r²SCAN+rVV10", "program": "dft", "energy_above_hull_meV_per_atom": 0, "magnetic_order": "none"}, "notes_on_the_results": {"notes": ["Every transition is moved up by 0.62 eV, which makes the least direct gap 3.42 eV, as in HSE06. The band gap in HSE06 is 3.29 eV, and without phonons nothing is absorbed between the two.", "The transition across r²SCAN+rVV10's least direct gap, at Γ, is forbidden or nearly so: its Kane energy 2|p|²/m is under 0.01 eV. The first transition at that point whose mean Kane energy is 1 eV or more lies 0.15 eV higher.", "Some polarisation reaches 1 per μm at 3.56 eV, and at 3.76 eV all of them do, a spread of 0.21 eV. The first polarisation lies at 44° from b and the last at 11° from a, 81° apart.", "Up to 10 eV, the mean ε₂, smoothed by 0.1 eV, has peaks of 4.0 at 5.3 eV, 6.4 at 7.0 eV and 3.8 at 8.2 eV.", "The remaining notes are on the crystal's structure and ground state.", "The crystal's relaxation moved far from the starting structure."]}, "run_times": {"this_property": ["HSE06 single point with band energies (12 atoms, 36 k-points, bands at 7 k-points): 32 s on 16 vCPUs (Intel Xeon).", "r²SCAN+rVV10 single point with independent-particle optics (12 atoms, 48 k-points, 134 bands, k·p interpolation between the k-points): 17 s on 16 vCPUs (Intel Xeon).", "r²SCAN+rVV10 single point with independent-particle optics (12 atoms, 48 k-points, 1 k-point for the optics, 27 empty bands): 17 s on 16 vCPUs (Intel Xeon).", "Together these used 18 vCPU-minutes."]}}